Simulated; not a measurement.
{"formula": "RbCeMnO4", "space_group": "Imma", "property": "relaxed structure and formation energy", "method": {"name": "r²SCAN+U (U = 1 eV on Ce and 1.7 eV on Mn)", "program": "dft", "known_error": "On oxides and halides of Ce and uranium in our tests, it missed measured formation enthalpies by 0.04 eV per atom on average."}, "notes": ["A learned potential took the relaxation's first steps, and DFT finished it. No distortion of lower symmetry was looked for, except any that an order of spins or orbitals brings, so the crystal may be unstable against one.", "The hull is built from a list of measured and predicted phases of these elements, in the same method. Most of those were relaxed by a learned potential and then loosely by DFT, which in a few left the potential's cell as it was.", "The energies of the metals with a U, and of O₂, F₂ and Cl₂, each have a shift that is fitted to measured formation enthalpies.", "A label such as O1 counts that element's sites, in the structure's order.", "The formation energy is relative to bcc Rb, Ce's fitted energy, Mn's fitted energy and O₂'s fitted energy.", "Our list of phases has no other structure of this formula, so none was compared.", "In our tests on oxides, the gap in r²SCAN with a U missed measured ones by 0.5 eV on average, and was about as often too wide as too narrow.", "r²SCAN+U can choose the wrong magnetic order, or give one to a crystal that really has none."], "caution": "Some of these results are doubtful; see the notes after them.", "structure": {"cell": {"a": 6.802, "b": 7.547, "c": 8.73}, "sites": [["Rb", "4e", 0, 0.25, 0.6389], ["Ce", "4a", 0, 0, 0], ["Mn", "4c", 0.25, 0.25, 0.25], ["O", "8h", 0, 0.0671, 0.2404], ["O", "8i", 0.2033, 0.25, 0.0321]], "relaxed_in": "r²SCAN+U (U = 1 eV on Ce and 1.7 eV on Mn)", "before_relaxation": {"source": "a calculated one from the Alexandria database", "space_group": "Imma", "cell": {"a": 6.917, "b": 7.519, "c": 8.958}, "sites": [["Rb", "4e", 0, 0.25, 0.632], ["Ce", "4a", 0, 0, 0], ["Mn", "4c", 0.25, 0.25, 0.25], ["O", "8h", 0, 0.0628, 0.2366], ["O", "8i", 0.2025, 0.25, 0.0333]]}}, "values": {"formation_energy_eV_per_atom": -2.454, "energy_above_hull_meV_per_atom": 264, "band_gap_eV": 0.95, "gap_is_direct": true, "least_direct_gap_eV": 0.95, "density_g_per_cm3": 5.11, "volume_Å3_per_atom": 16.0, "magnetic_order": "ferromagnetic", "kind_of_order_is_decided_in_this_method": false, "net_moment_μB_per_formula_unit": 4.0, "dimensions_of_bonding": 3, "is_polar": false, "nearest_neighbours_Å": {"Mn–O": 1.93, "Ce–O": 2.16, "Rb–O": 2.51}, "neighbours": {"Rb": "4 O (2 at 2.51 and 2 at 2.61 Å) [RbO₄, with angles of 104, 107 and 132°]", "Ce": "6 O (2 at 2.16 and 4 at 2.36 Å)", "Mn": "6 O (2 at 1.93 and 4 at 2.19 Å, the nearest two 180° apart) [MnO₆ octahedron, uneven bonds, angles 78 to 102°]", "O1": "1 Ce at 2.16 Å, 2 Mn at 2.19 Å and 1 Rb at 2.61 Å", "O2": "1 Mn at 1.93 Å, 2 Ce at 2.36 Å and 1 Rb at 2.51 Å"}, "shortest_distances_of_other_pairs_Å": {"Ce–Mn": 3.35, "Mn–Mn": 3.4, "Rb–Ce": 3.67, "Ce–Ce": 3.77, "Rb–Mn": 3.8, "Rb–Rb": 3.91}, "lowest_mixture_of_other_formulas": [{"formula": "RbMnO2", "space_group": "P-1", "share_of_atoms": 0.571, "formation_energy_eV_per_atom": -1.931, "structure_is_from": "the Materials Project"}, {"formula": "CeO2", "space_group": "Fm-3m", "share_of_atoms": 0.429, "formation_energy_eV_per_atom": -3.768, "structure_is_from": "the Materials Project"}], "energy_above_that_mixture_meV_per_atom": 264}, "notes_on_the_results": {"notes": ["Through its 6 O, Ce shares edges with 2 Ce and 4 Mn. Through its 6 O, Mn shares edges with 4 Ce and 2 Mn. That count leaves out Rb.", "The magnetic order is undecided, since the lowest states are too close to rank with confidence.", "The gap depends on the order: in r²SCAN+U and on the same k-points, another state, with opposed spins and no net moment, has a gap that is 0.10 eV wider.", "Occupations of the f and d shells' natural orbitals, out of 1 for each spin, with U = 1 eV on Ce and 1.7 eV on Mn: Ce, majority 0.20, 0.12, 0.08, 0.06, 0.04, 0.01 × 2 and minority 0.19, 0.10, 0.06, 0.04 × 2, 0.01 × 2; Mn, majority 0.99 × 3, 0.98, 0.50 and minority 0.23, 0.13, 0.08 × 2, 0.04.", "The electrons with a U may settle in several states, and this is the lowest that a search found in this cell.", "The band gap is direct, at the zone-boundary point k = (0, 0, 1). Both edges of the gap belong to the majority spin. Here k is in the reciprocal axes of the conventional cell."]}, "run_times": {"relaxation_and_ground_state": ["The learned potential PET-OMat, first guess at the structure, which DFT may not use (14 atoms): 7 s on 4 vCPUs (AMD EPYC).", "r²SCAN+U single point, 7 runs (14 atoms, spin-polarised): from 24 s (3×3×3 k-mesh, light settings) to 80 s (96 k-points, light settings) on 4 vCPUs (Intel Xeon), summing to 6.1 min.", "r²SCAN+U single point, 14 runs (spin-polarised): from 13 s (28 atoms, 48 k-points, light settings) to 4.0 min (56 atoms, 48 k-points, light settings) on 16 vCPUs, summing to 12 min.", "r²SCAN+U search for the lowest filling of the orbitals, 2 runs (14 atoms, 16 k-points, spin-polarised, light settings): 20 to 29 s each on 4 vCPUs (Intel Xeon).", "r²SCAN+U relaxation, 2 runs (14 atoms, spin-polarised): 37 s (96 k-points, 2 steps) and 48 s (45 k-points, 7 steps) on 16 vCPUs (Intel Xeon).", "r²SCAN+U single point with band energies, 2 runs (14 atoms, 192 k-points, spin-polarised): 39 s (bands at 4 k-points) and 49 s (bands at 95 k-points) on 16 vCPUs (Intel Xeon).", "Together these used 4.6 vCPU-hours."]}}